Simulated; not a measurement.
{"formula": "AlPS4", "space_group": "P222", "property": "effective masses", "method": {"name": "r²SCAN+rVV10 without spin–orbit coupling or phonons, as the bare bands' conductivity masses, averaged over each edge's carriers at 300 K", "program": "Our DFT code and BoltzTraP2 26.3.1", "known_error": "In our tests against HSE06 with spin–orbit coupling, r²SCAN's mean masses were 8% off for the electrons of 12 semiconductors and 13% off for the holes of nine, which were mostly too light."}, "notes": ["A carrier's mass is the harmonic mean over directions.", "The distance to the next band is the least at one k-point, among the states within 0.1 eV of the edge.", "Coordinates of k are in the reciprocal axes of the conventional cell.", "The remaining notes are on the crystal's structure and ground state.", "A real form can lie above another if it is made at high pressure or temperature. DFT can also misrank two forms, as r²SCAN puts rutile above anatase, and hcp Co above bcc.", "The gap in r²SCAN+rVV10 is typically 20 to 30% too narrow, by our tests."], "caution": "The crystal's structure or ground state is in some doubt; see the notes after the results.", "structure": {"cell": {"a": 5.639, "b": 5.643, "c": 9.51}, "sites": [["Al", "1a", 0, 0, 0], ["Al", "1f", 0.5, 0, 0.5], ["P", "1b", 0.5, 0, 0], ["P", "1h", 0.5, 0.5, 0.5], ["S", "4u", 0.275, 0.2076, 0.8816], ["S", "4u", 0.2889, 0.2761, 0.3838]], "relaxed_in": "r²SCAN+rVV10", "starting_structure": "a measured one from the Crystallography Open Database"}, "values": {"electron_mass_mₑ": 2.3, "electron_masses_by_direction_mₑ": {"along a": 1.2, "along b": 3.4, "along c": 5.2}, "electron_density_of_states_mass_mₑ": 3.6, "effective_density_of_conduction_states_at_300_K_per_cm3": 1.7e+20, "conduction_bottom_at": "near k = (0.5, 0.4, 0)", "distance_to_the_next_conduction_band_eV": 0.05, "hole_mass_mₑ": 1.9, "hole_masses_by_direction_mₑ": {"along a": 1.2, "along b": 1.9, "along c": 4.7}, "hole_density_of_states_mass_mₑ": 1.9, "effective_density_of_valence_states_at_300_K_per_cm3": 6.4e+19, "valence_top_at": "zone-boundary point k = (0.5, 0, 0)", "distance_to_the_next_valence_band_eV": 0.69}, "ground_state": {"method": "r²SCAN+rVV10", "program": "our DFT code", "energy_above_hull_meV_per_atom": 23, "magnetic_order": "none"}, "repeats": [{"of": "a calculation of effective masses", "report": ["Carrier masses, on the structure that our DFT code relaxed, by BoltzTraP2 on VASP's bands in r²SCAN+rVV10 without spin–orbit coupling, whose gap is 2.85 eV. They are averaged over the carriers in all of a band edge's valleys at 300 K, with one relaxation time. Below, k is in the reciprocal axes of the conventional cell.", "Electrons, whose edge lies at a point near k = (0.5, 0.4, 0): 1.23 mₑ along a, 3.40 along b and 5.19 along c, with a harmonic mean of 2.31. Their density-of-states mass, with all bands and valleys, is 3.55 mₑ. At the edge's own wavevector, the next band lies 0.17 eV higher. Among the states within 0.1 eV of the edge, that vertical distance falls to about 0.05 eV.", "Holes, whose edge lies at the zone-boundary point k = (0.5, 0, 0): 1.22 mₑ along a, 1.89 along b and 4.80 along c, with a harmonic mean of 1.93. Their density-of-states mass, with all bands and valleys, is 1.87 mₑ. At the edge's own wavevector, the next band lies 0.84 eV lower. Among the states within 0.1 eV of the edge, that vertical distance falls to about 0.69 eV.", "Each run chooses its own uniform k-mesh, which here has 180 points, so part of any difference from another run may be the mesh's."], "run_times": {"this_calculation": ["BoltzTraP2, band interpolation and Boltzmann transport (12 atoms, 4 bands, 495 irreducible k-points): 4 s on 4 vCPUs (AMD EPYC)."]}}], "notes_on_the_results": {"notes": ["The remaining notes are on the crystal's structure and ground state.", "Its volume ends 5% larger than in the measured structure from which it began, which is beyond the usual error.", "The crystal lies 23 meV per atom above another structure of this formula, one built by analogy with a form of GaPS₄, in space group P2_1/c."]}, "run_times": {"this_property": ["Our DFT code, r²SCAN+rVV10 single point with band energies, 5 runs (12 atoms, 36 k-points): from 8 s (bands at 42 k-points) to 18 s (bands at 320 k-points) on 16 vCPUs (AMD EPYC), summing to 66 s.", "Our DFT code, r²SCAN+rVV10 single point with band energies (12 atoms, 36 k-points, bands at 1 k-point): 9 s on 4 vCPUs (AMD EPYC).", "BoltzTraP2, band interpolation and Boltzmann transport (12 atoms, 4 bands, 495 irreducible k-points): 4 s on 4 vCPUs (AMD EPYC).", "Together these used 18 vCPU-minutes."]}}